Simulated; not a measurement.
{"formula": "Sr6Sb2AsP", "space_group": "P2_1/c", "property": "band gap", "method": {"name": "HSE06, without phonons or spin–orbit coupling, but for the values that name the coupling", "program": "dft", "known_error": "In our tests on 150 semiconductors to which it gave 1 to 4 eV, HSE06 missed the measured gap by 0.3 eV on average, and was up to about 1 eV too narrow in ionic ones."}, "notes": ["The change that spin–orbit coupling makes to the gap is from HSE06 made self-consistent with it.", "In our tests on 16 gaps under 4 eV, HSE06 with the coupling was 0.2 eV narrower than measured on average, and it can be 1 eV narrower in an ionic crystal."], "structure": {"cell": {"a": 7.85, "b": 8.362, "c": 13.678, "beta": 125}, "sites": [["Sr", "4e", 0.1308, 0.1908, 0.4391], ["Sr", "4e", 0.2513, 0.6953, 0.4381], ["Sr", "4e", 0.3758, 0.0548, 0.2524], ["Sb", "4e", 0.227, 0.074, 0.7498], ["As", "2a", 0, 0, 0], ["P", "2d", 0.5, 0, 0.5]], "relaxed_in": "r²SCAN+rVV10", "starting_structure": "a calculated one from the Alexandria database"}, "values": {"band_gap_eV": 1.55, "gap_type": "direct", "valence_top_at": "Γ", "conduction_bottom_at": "Γ", "least_direct_gap_eV": 1.55, "band_gap_with_spin_orbit_eV": 1.47, "least_direct_gap_with_spin_orbit_eV": 1.47}, "ground_state": {"method": "r²SCAN+rVV10", "program": "dft", "energy_above_hull_meV_per_atom": 10, "band_gap_eV": 1.36, "band_gap_with_spin_orbit_eV": 1.3, "magnetic_order": "none"}, "run_times": {"this_property": ["HSE06 single point with band energies (20 atoms, 18 k-points, bands at 7 k-points): 36 s on 32 vCPUs (AMD EPYC).", "HSE06 single point (20 atoms, 6 k-points): 20 s on 16 vCPUs (AMD EPYC).", "HSE06+SOC single point (20 atoms, 6 k-points): 73 s on 32 vCPUs (AMD EPYC).", "Together these used 63 vCPU-minutes."]}}